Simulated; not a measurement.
{"material": "amorphous HfO₂", "defect": "Sc in place of Hf", "method": "These results are calculated by density functional theory, in the hybrid HSE06 unless a key names another functional. The film is modelled by 6 periodic cells, with no surface, which were chosen from 12 for a low energy and a wide gap. First the learned potential PET-MAD-S 1.6 quenched them from the melt at about 70 K/ps, with springs to keep hot anions from pairing. r²SCAN then aged each by keeping whichever of over 100 local disturbances lowered it, and r²SCAN+rVV10 relaxed it to zero stress. Plain r²SCAN then relaxed its atoms once more. Each site is a random Hf atom of a cell. The film only relaxes about the defect, and isn't melted or annealed with it, so an impurity that was there during growth may be bonded otherwise. Our plane-wave PAW DFT code relaxed each charge at fixed volume and spin, first in r²SCAN (500 eV) from distorted starts and from the neighbouring charges' structures, and then in HSE06 (450 eV) from the best of those, at Γ. Spin–orbit coupling and zero-point motion are left out. Charged cells have Kumagai and Oba's correction, and vertical levels that of Gake et al., both in our own code, with the film's dielectric constants from perturbation theory in r²SCAN, at Γ in one to three of its cells.", "known_error": "In our tests, mostly on vacancies, H and main-group guests in oxides and nitrides, a site's thermodynamic level in HSE06 moved by 0.05 eV in VASP at the same structures (root mean square), by 0.2 in a cell four times as large, and by 0.2 with 60% more starts, which moved a mean of six sites by 0.1. Most hardly moved, and a few by 1 eV or more. Those starts moved HSE06's vertical levels by 0.4 eV, and formation energies in both HSE06 and r²SCAN by 0.2, apart from two sites in Si₃N₄. Where we compared them, HSE06's gaps of such cells lay from about 1.5 eV under measured ones (SiO₂ and AlN) to about 1 over (Nb₂O₅), so whether a level near an edge is in a real film's gap isn't settled.", "check_against_measurements": "In HSE06, eleven vertical levels in amorphous oxides were 0.9 eV from measured absorption, photoemission and detrapping energies (root mean square), which misses our bar of 0.6, though an absorption also has the attraction that these leave out. The error in a change was 1.2 eV, against 2.1 for predicting none. HSE06's thermodynamic levels in two silicate glasses failed against redox potentials in melts: under 80% of pairs were in order, and changes were worse than predicting none. A melt compensates each charge and these cells don't, and the errors follow the defect's charge, by about 1 eV for each unit.", "definitions": "A level is the Fermi level at which two relaxed charges are equal in energy, whatever barrier lies between them. A vertical level keeps the atoms of its first charge, and has no attraction between electron and hole. Each method's edges are its own highest filled and lowest empty levels of the same cell with nothing added. They can be tail states, and they and the film's own traps can lie on the miscoordinated atoms that a fast quench leaves. U is the level at which a charge gains an electron less that at which it loses one. It is given only at sites where every carrier is on or beside the defect, and the spin on the Sc changes in both steps with no bond between anions made or broken, so its mean needn't be the difference of the mean levels. A carrier counts as spread if under about half of it lies in a sphere of 15 atoms' volume. So small a cell can't hold a shallow, hydrogen-like state. A state with no unpaired electron is spin-restricted. Each method has its own state of each charge, which is the lowest that it found, except that one with a spread carrier has to be 0.7 eV lower to count, and one with a carrier trapped elsewhere 0.5 eV. Charges that weren't tried can be lower, as the film itself can trap further carriers. A bond is any contact within 0.45 Å of the covalent radii's sum that no third atom bridges at over 80°. Formation energies have the Fermi level at the method's own valence edge, and exchange atoms with hcp Sc and hcp Hf. They leave out what the glass itself gained, where undoing the defect shows a gain. If the Sc held all the change, its formal valence would be the charge plus 4. An atom's spin or share is that in its Voronoi cell.", "charges_tried": ["0", "−1"], "site": "1 of 6", "place_angstrom": [5.25, 2.62, 1.64], "bonds_of_the_Hf_that_was_there_in_r2scan": "O at 2.05, O at 2.06, O at 2.07, O at 2.10, O at 2.18, O at 2.19, O at 2.20 Å", "the_host_cells_atoms_by_number_of_bonds_in_r2scan": {"Hf": {"6": 14, "7": 14, "8": 8}, "O": {"2": 1, "3": 41, "4": 29, "5": 1}}, "structure_before_relaxing_made_from_the_r2scan_host": {"lattice_angstrom": [[10.566, 0.143, -0.157], [0.142, 10.863, -0.103], [-0.16, -0.101, 11.085]], "positions_angstrom": {"Hf1": [2.83, 9.88, 4.2], "Hf2": [1.1, 7.46, 5.82], "Hf3": [1.39, 3.92, 6.67], "Hf4": [3.85, 0.9, 6.82], "Hf5": [7.63, 8.93, 0.02], "Hf6": [0.51, 0.97, 2.54], "Hf7": [5.43, 5.91, 0.82], "Hf8": [6.88, 2.79, 9.57], "Hf9": [0.2, 3.37, 9.79], "Hf10": [7.76, 5.95, 9.0], "Hf11": [4.7, 8.28, 9.58], "Hf12": [6.27, 1.46, 5.02], "Hf13": [2.4, 4.17, 1.29], "Hf14": [4.3, 10.54, 1.34], "Hf15": [9.91, 8.02, 3.05], "Hf16": [9.15, 10.54, 5.29], "Hf17": [3.37, 2.3, 9.87], "Hf18": [4.66, 7.24, 6.59], "Hf19": [7.89, 0.35, 2.36], "Hf20": [9.37, 0.56, 10.02], "Hf21": [6.86, 10.21, 8.13], "Hf22": [10.09, 8.23, 8.78], "Hf23": [8.76, 3.55, 6.16], "Hf24": [6.33, 8.5, 3.11], "Hf25": [0.06, 4.59, 3.46], "Hf26": [2.98, 2.38, 4.25], "Hf27": [1.3, 10.69, 7.79], "Hf28": [8.43, 3.65, 1.19], "Hf29": [0.07, 6.25, 0.44], "Hf30": [7.87, 7.48, 5.91], "Hf31": [2.57, 5.91, 9.0], "Hf32": [5.49, 4.24, 6.86], "Hf33": [1.37, 9.25, 11.39], "Hf34": [6.95, 5.21, 3.91], "Hf35": [3.57, 5.76, 3.68], "O36": [3.37, 9.23, 10.92], "O37": [9.57, 8.49, 5.09], "O38": [4.22, 0.54, 4.81], "O39": [8.63, 4.25, 3.15], "O40": [2.27, 2.12, 6.36], "O41": [9.65, 5.28, 9.69], "O42": [1.65, 5.54, 2.61], "O43": [7.63, 1.1, 8.89], "O44": [7.4, 4.0, 7.93], "O45": [3.64, 5.94, 1.58], "O46": [0.39, 12.24, 8.94], "O47": [6.81, 3.52, 5.24], "O48": [5.11, 5.43, 5.17], "O49": [10.19, 3.73, 7.6], "O50": [8.99, 2.66, 10.37], "O51": [10.46, 3.65, 5.08], "O52": [4.62, 2.68, 5.79], "O53": [3.1, 7.26, 5.18], "O54": [4.35, 1.15, 11.2], "O55": [5.33, 8.9, 7.7], "O56": [0.48, 11.11, 0.58], "O57": [2.15, -0.59, 2.12], "O58": [1.9, 2.61, -0.04], "O59": [2.14, 3.74, 8.69], "O60": [1.23, 8.68, 4.12], "O61": [7.28, 10.46, 4.15], "O62": [7.04, 4.73, 10.56], "O63": [3.84, 1.41, 2.5], "O64": [6.16, 7.8, 1.01], "O65": [2.97, 0.69, 8.67], "O66": [1.38, 2.88, 2.81], "O67": [6.01, 9.84, 10.01], "O68": [10.43, 4.32, 0.96], "O69": [8.49, 10.78, 0.35], "O70": [8.93, 7.05, 7.67], "O71": [0.64, 8.7, 7.35], "O72": [0.51, 8.13, 1.46], "O73": [8.61, 9.6, 9.19], "O74": [5.5, 6.5, 3.01], "O75": [8.98, 7.48, 10.52], "O76": [10.68, 6.4, 4.44], "O77": [6.57, 1.85, 3.04], "O78": [4.28, 3.85, 0.23], "O79": [2.4, 4.37, 4.91], "O80": [1.57, 5.08, 10.73], "O81": [3.95, 5.31, 7.51], "O82": [3.97, 3.81, 2.96], "O83": [7.83, 7.12, 3.82], "O84": [8.25, 5.44, 5.61], "O85": [5.99, 8.08, 5.23], "O86": [9.84, 10.76, 3.3], "O87": [0.06, 11.17, 6.43], "O88": [6.11, -0.6, 1.78], "O89": [9.62, 6.34, 2.04], "O90": [6.39, 6.3, 7.3], "O91": [4.21, 6.37, 10.19], "O92": [3.28, 7.69, 8.19], "O93": [6.61, 7.43, 9.67], "O94": [6.91, 2.36, 0.45], "O95": [5.85, 0.65, 6.95], "O96": [9.22, 1.97, 2.02], "O97": [1.09, 7.4, 10.07], "O98": [8.2, 1.56, 5.74], "O99": [6.47, 4.42, 1.95], "O100": [8.0, 9.49, 6.66], "O101": [0.52, 9.84, 9.56], "O102": [8.29, 8.94, 2.13], "O103": [1.32, 5.94, 7.26], "O104": [1.69, 0.76, 4.18], "O105": [2.78, 10.13, 6.31], "O106": [4.37, 9.18, 3.05], "O107": [5.03, 2.86, 8.65], "Sc108": [5.25, 2.62, 1.64]}}, "gap_in_hse06_ev": 5.63, "gap_in_r2scan_ev": 4.49, "levels": [{"charges": "0/−1", "above_valence_edge_in_hse06_ev": 1.02, "below_conduction_edge_in_hse06_ev": 4.61, "above_valence_edge_in_r2scan_ev": 0.35, "notes_on_hse06": ["Here the spin changes on the atoms beside the Sc, and hardly on the Sc itself."]}], "vertical_levels": [{"from_charge": "0", "to_charge": "−1", "above_valence_edge_in_hse06_ev": 2.64, "below_conduction_edge_in_hse06_ev": 2.99}], "states_in_hse06": [{"charge": "0", "unpaired_electrons": 1, "carriers": "on or beside the defect", "lowest_of_the_charges_tried_at_fermi_levels": "below 1.02 eV", "formation_energy_in_r2scan_ev": 2.3, "bonds_of_the_added_Sc": "O at 2.03, O at 2.06, O at 2.14, O at 2.17, O at 2.18, O at 2.20, O at 2.21 Å", "atoms_with_most_spin": [{"atom": "O63", "spin": 0.65, "from_the_added_atom_angstrom": 2.2, "bonds": "Hf at 2.14, Sc at 2.18, Hf at 2.23 Å"}, {"atom": "O38", "spin": 0.25, "from_the_added_atom_angstrom": 3.8, "bonds": "Hf at 2.17, Hf at 2.23, Hf at 2.27, Hf at 2.30 Å"}], "other_minima": [{"uncorrected_energy_over_this_in_hse06_ev": 0.42, "unpaired_electrons": 1, "carriers": "some trapped elsewhere in the film"}], "unpaired_electrons_tried_in_either_method": [1], "starts": {"HSE06": 3, "r²SCAN": 8}, "largest_force_ev_per_angstrom": 0.022, "relaxed_positions_of_atoms_that_moved_over_0.15_angstrom": {"O54": [4.15, 1.15, 11.37], "O63": [3.95, 1.28, 2.69]}}, {"charge": "−1", "unpaired_electrons": 0, "lowest_of_the_charges_tried_at_fermi_levels": "above 1.02 eV", "formation_energy_in_r2scan_ev": 2.65, "correction_included_in_hse06_ev": 0.26, "bonds_of_the_added_Sc": "O at 2.06, O at 2.06, O at 2.08, O at 2.11, O at 2.21, O at 2.22, O at 2.26 Å", "unpaired_electrons_tried_in_either_method": [0], "starts": {"HSE06": 1, "r²SCAN": 7}, "largest_force_ev_per_angstrom": 0.027}]}